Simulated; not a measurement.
{"formula": "Ir3Te2Se4", "space_group": "C2/m", "property": "plasma frequency and Fermi velocity", "method": {"name": "r²SCAN", "program": "The DFT code and BoltzTraP2 26.3.1", "known_error": "In our tests on 28 metals, its plasma frequencies missed the measured ones by 13% in the median and were mostly too high, most of all in the magnets Fe and FeSn, at 1.7 and 2.6 times the measured."}, "notes": ["BoltzTraP2 interpolated the bands from 305 irreducible k-points. The sums over the Fermi surface are at 300 K, without spin–orbit coupling. The plasma frequency is Drude's, unscreened. All electrons are taken to have one mean free path λ, which isn't calculated. Correlations that make electrons heavier are left out."], "values": {"plasma_frequency_eV": 1.72, "rms_fermi_velocity_1e5_m_per_s": 3.01, "resistivity_times_mean_free_path_1e-16_ohm_m2": 55.1, "lowest_plasma_frequency_eV": 1.13, "highest_plasma_frequency_eV": 2.2, "resistivity_times_mean_free_path_along_best_axis_1e-16_ohm_m2": 36.8, "resistivity_times_mean_free_path_along_worst_axis_1e-16_ohm_m2": 106}, "structure": {"cell": {"a": 19.025, "b": 3.852, "c": 5.27, "beta": 92.65}, "sites": [["Ir", "2a", 0, 0, 0], ["Ir", "4i", 0.3367, 0, 0.5147], ["Te", "4i", 0.4529, 0, 0.2819], ["Se", "4i", 0.1234, 0, 0.2109], ["Se", "4i", 0.2203, 0, 0.7255]], "relaxed_in": "r²SCAN", "starting_structure": "a calculated one from the Open Quantum Materials Database"}, "ground_state": {"method": "r²SCAN", "program": "dft", "energy_above_hull_meV_per_atom": 25, "magnetic_order": "none"}, "notes_on_the_results": {"notes": ["The plasma frequency is 2.20 eV along b, 1.66 at 33° from c and 1.13 at 20° from [101], with a root mean square of 1.72. On their own k-mesh, these sums have 0.27 states per eV and atom at the Fermi level.", "The resistivity times λ is 36.8 × 10⁻¹⁶ Ω m² along b, 55.8 at 28° from c and 106 at 15° from [101], with a harmonic mean of 55.1."]}, "run_times": {"this_property": ["r²SCAN single point with band energies, 3 runs (9 atoms, 240 k-points): from 14 s (bands at 111 k-points) to 20 s (bands at 320 k-points) on 16 vCPUs (AMD EPYC), summing to 51 s.", "BoltzTraP2, band interpolation and Boltzmann transport, 2 runs (9 atoms): 2 s (1 band, 111 irreducible k-points) and 2 s (2 bands, 305 irreducible k-points) on 4 vCPUs (Intel Xeon).", "Together these used 14 vCPU-minutes."]}}